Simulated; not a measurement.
{"formula": "CuInTe2", "space_group": "P-4m2", "property": "electric field gradients and quadrupole couplings", "method": {"name": "r²SCAN+rVV10", "program": "dft", "known_error": "In our tests on 74 crystals, 83 quadrupole couplings of various elements lay typically 10% from the measured ones, and within 25% four times in five, though small ones can be far off."}, "notes": ["The gradients are for atoms at rest. Vzz is the tensor's principal value of largest size. A coupling is the size of eQVzz/h, for the isotope's tabulated quadrupole moment Q (Stone, IAEA, INDC(NDS)-0833, 2021).", "Spin–orbit coupling is left out, which can move the gradients at and beside In and Te. In our tests it moved some heavy elements' by next to nothing, and Bi's in Bi₂Se₃ by over half.", "The remaining notes are on the crystal's structure and ground state.", "The ground state's two gaps alone don't show whether spin–orbit coupling has inverted the bands.", "r²SCAN+rVV10 puts Cu's and Ag's filled d levels too high, so such a compound's gap is typically 0.6 to 1.1 eV too narrow, and can close.", "With spin–orbit coupling a gap in r²SCAN+rVV10 is usually too narrow, unless the bands are inverted, so it needn't be nearer the real one than the gap without."], "structure": {"cell": {"a": 4.39, "c": 6.194}, "sites": [["Cu", "1a", 0, 0, 0], ["In", "1c", 0.5, 0.5, 0.5], ["Te", "2g", 0, 0.5, 0.217]], "relaxed_in": "r²SCAN+rVV10", "starting_structure": "a calculated one from the Materials Project"}, "values": {"sites": {"Cu": {"Vzz_1e21_V_per_m2": -0.42, "asymmetry": 0.0, "Vzz_axis": "along c", "isotope": "63Cu", "quadrupole_coupling_size_MHz": 2.24, "highest_NQR_line_MHz": 1.12}, "In": {"Vzz_1e21_V_per_m2": -1.48, "asymmetry": 0.0, "isotope": "115In", "quadrupole_coupling_size_MHz": 27.7, "highest_NQR_line_MHz": 4.61}, "Te": {"Vzz_1e21_V_per_m2": -24.7, "asymmetry": 0.5}}}, "ground_state": {"method": "r²SCAN+rVV10", "program": "dft", "energy_above_hull_meV_per_atom": 0, "magnetic_order": "none"}, "notes_on_the_results": {"notes": ["By Löwdin's projections, Cu's d orbitals hold 9.84 electrons, and dxy + dx²−y² − (dxz + dyz)/2 − dz² is −0.03, with z along the axis of Vzz. These counts move charge from anions to cations, so they compare only between sites with like neighbours, and to about 0.03 electron. A positive imbalance makes Vzz more positive, but uneven p orbitals, which aren't counted, often outweigh it."]}, "run_times": {"this_property": ["r²SCAN+rVV10 single point with electric field gradients (4 atoms, 288 k-points): 11 s on 4 vCPUs (AMD EPYC).", "r²SCAN+rVV10 single point (4 atoms, 288 k-points): 12 s on 4 vCPUs (AMD EPYC).", "Together these used 92 vCPU-seconds."]}}